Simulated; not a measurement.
{"title": "Selective deposition: a molecule's loss from a full layer of EtOH [ethanol] on bare cubic TaN(100), distorted, by H₂O [water]", "notation": "A star marks what is bound to the surface. Where an atom or a bond is called the face's, it may be the layer's.", "scope": "Only a few sorts of loss were searched, and “the by-product” is whatever leaves the layer. The co-reactant has to react within the layer. Any that splits elsewhere on the metal and diffuses in is left out. No other isomer of what leaves was searched.", "series": [{"series": "Selective deposition: a molecule's loss from a layer of EtOH [ethanol] on each surface, by H₂O [water]", "what_changes": "the surface"}, {"series": "Selective deposition: a molecule's loss from a layer of each inhibitor on bare cubic TaN(100), distorted, by H₂O [water]", "what_changes": "the inhibitor"}, {"series": "Selective deposition: a molecule's loss from a layer of EtOH [ethanol] on bare cubic TaN(100), distorted, by each co-reactant", "what_changes": "the co-reactant"}], "method": {"slab": "The slab was cut from the bulk crystal, with 3 atomic layers. The lowest is held at the bulk's places. The best arrangements from annealing with the learned potential PET-MAD-S were at most 0.01 eV lower in DFT. It carries a layer of C₂H₅O from EtOH, held by O–Ta bonds (EtOH → C₂H₅O* + ½ H₂), with 12 in the cell, or 7.8 per nm². Learned potentials proposed that packing, and it's full by our own criterion. For each sort of loss up to three molecules were tried, from the half that the potential finds better held (or the nearest pairs, for a disulfide), and the easiest is given. A weaker one may go sooner, and the last ones later. For this record DFT relaxed all but the 32 held atoms of the slab's 192 (Ta₄₈C₂₄H₆₀N₄₈O₁₂), in a periodic cell of 12.41 by 12.41 Å at 90° (1.54 nm²) that is 25 Å high.", "dft": "Plane-wave PAW DFT, with a cutoff of 540 eV (around which the plane waves fade out), a 3×3 mesh of k-points centred on Γ, Gaussian smearing of 0.2 eV and a dipole correction. Each gas is one molecule in a box, at the same cutoff. Structures were converged on r²SCAN+rVV10's own forces, to 0.03 eV/Å unless a doubt says otherwise, by our optimiser, in which a learned potential only chooses the next point. Each energy is then a single point with a search for lower electronic states, magnetic ones included. The values in optB88-vdW, rev-vdW-DF2 and RPBE are such single points on r²SCAN+rVV10's structures, and not those methods' own minima or saddles. RPBE has no dispersion term, so can put a state that dispersion binds, as it does a large adsorbed molecule, far too high.", "search_for_poses": "The bound state is the lowest unreacted one that the searches for reactions met, so only places near the reacting sites were tried.", "search_for_reactions": "The sorts of reaction were chosen by rule, from the molecule's groups and the face's sites. Each was searched with the potential PET-MAD (PET-MAD-S 1.6, learned from r²SCAN without spin), with D3(BJ) added, from many docked starts at a few sites of each kind, by climbing from half-made bonds and by driving them. It would flatten this face, so its forces on the face's atoms were shifted to vanish at DFT's structure. DFT followed the likeliest paths of the likeliest sorts, going by their tops and by how firmly their products are held. A product is its own path's, where one was joined, and a lower one may lie at another site. No barrier was searched for between the gas, the bound state and a path's own start. A lower path, or another reaction altogether, may exist.", "warnings": "The optimiser's points go through the program's interface for dynamics, which can warn of a trajectory's energy whenever the search jumps to an unrelated structure. A real change of electronic state at a given structure shows against its single point, and is then listed as a doubt.", "states": "All of these are r²SCAN+rVV10's, unless a key names another method. An atom's number is its place in the cell, and a bonded neighbour is any atom within about 1.3 times the sum of the covalent radii, which at a saddle can be a mere contact. An imaginary wavenumber is from DFT's curvature along a direction that the optimiser's model gave, so its size is a lower limit. Atoms' moments are Hirshfeld's. Where a molecule has no bound empty level, its LUMO is a state of its box. A d band's centre is taken from 10 eV below the Fermi level to 5 eV above. The dipole is the whole cell's, and is positive where its positive end is on top. Positions are those of the molecule and the atoms that hold it, with the vacuum along +z."}, "known_errors": ["This method's transition states missed our check against measurements: r²SCAN+rVV10 put 18 of 19, mostly of small molecules on silicon and metals, lower against the gas than experiments do, and was off by 0.38 eV on average (76% of their mean size, or 3.7 decades in a rate at 250 °C), and rev-vdW-DF2 by 0.30 eV (59%). A second check judged r²SCAN+rVV10's mean errors by pass marks that we fixed beforehand. Its measurements are mostly of small molecules, and its desorptions mostly of weakly bound ones, near 200 K. The 55 free-energy barriers to desorption from metals were 22% off, mostly too high, which passes, but is no better than guessing one value for all (rev-vdW-DF2 was 30% off, mostly too low, and misses). Without Au and Ag r²SCAN+rVV10's error is 32%, which would miss. The 31 on bare oxides and graphite were 18% off, which passes (rev-vdW-DF2 was 29% off, and misses). The 20 prefactors of desorption were 1.5 decades off, mostly too high, which only just passes, but is no better than guessing one value for all. The 16 free-energy barriers to a first reaction on metals were 26% off, mostly too low, which misses (rev-vdW-DF2 was 26% off, mostly too low, and misses). The 14 free-energy barriers to a layer's decomposition on metals were 51% off, mostly too high, which misses, and is no better than guessing one value for all (rev-vdW-DF2 was 50% off, and misses). The worst was four times too high, in a perfect layer that left its fragments no free site, and 3 more layers gave no value. The 10 chances that a precursor reacts at a collision were 4.2 decades off, too high in 8, which misses, and is no better than guessing one value for all (rev-vdW-DF2 was 4.0 decades off, too high in 8, and misses). About half of those references are our estimates from the dose that saturates a face, whereas the calculation is for its best site. The 12 chances that H₂ or CH₄ reacts at a collision with a metal were 1.6 decades off, too high in 12, which passes (rev-vdW-DF2 was 1.0 decades off, too high in 10, and passes). The 43 full layers' densities were 27% off, which misses. On metals the outcome was right for 42 of 43 molecules that react on heating, and 18 of 27 that leave whole, which misses. Another 5 of its slowest cases hadn't ended. No rate was checked for a precursor of Mo, Ru or Hf, on a native oxide, or for any precursor on a layer.", "Outside the rates, energies are electronic ones, extrapolated to no smearing, with no zero-point, thermal or entropy terms and no spin–orbit coupling. They hold for this slab and coverage, and the slab's size wasn't varied for this case.", "The layer is one small, perfect patch, and its neighbours' rearranging adds noise to every energy. A molecule beside a gap, a step or an earlier loss may go much sooner. One that has made further bonds to the face or to its neighbours, which this layer leaves out, may go much later.", "These are calculated steps on ideal slabs, and no forecast of whether or where a film grows, even where the methods agree. A rule that we built on such steps called 22 of 50 published cases of selective deposition rightly (44%), where always saying “no selectivity” gets 25.", "The TaN(100) slab isn't in its lowest form. The values here count from the slab as it was prepared, unless they say otherwise. We didn't test whether a state has taken a lower form.", "Our TaN(100) has only three planes, which may be too few. "], "doubts": ["Real cubic TaN has vacancies. This perfect, thin slab distorts, which lifts one top N in four and lowers the energy by about 0.17 eV for each top Ta. That pattern is this cell's, not a measured one, and an adsorbate can change it.", "Some of these results are doubtful; see the notes after them."], "binding": {"reference": "The binding counts from another form of the surface, 0.08 eV above the prepared one in r²SCAN+rVV10, which was met in this search, so that the surface's own rearrangement isn't taken for binding. “The surface alone” below is that form, whose levels and dipole can differ from the prepared one's.", "value": {"quantity": "adsorption energy, which is negative where it binds. With its sign turned it's the barrier to desorption, if none lies in the way of adsorption", "eV": {"r²SCAN+rVV10": -1.04, "optB88-vdW": -0.87, "rev-vdW-DF2": -0.84, "RPBE": 0.02}, "agreement": "The slab's 3 methods with dispersion agree on the sign, and span 0.20 eV, or 19% of r²SCAN+rVV10's value."}, "held_by": "1 bond between its O and the face's Ta and 2 hydrogen bonds between its H and the face's O", "shortest_distances_Å": {"its O to the face's Ta": 2.12, "its H to the face's O": 1.5}, "its_most_stretched_bond": "O–H, by 7%", "states": {"the surface alone": {"bonded_neighbours_Å": {"Ta67": "N51 2.09, N82 2.14, N83 2.17, N94 2.18, N95 2.25", "O187": "C186 1.41, Ta68 1.93"}, "bader_charges_e": {"Ta67": 1.94, "O187": -1.15}, "moments_muB": {"cell": -0.19, "Ta67": 0.05, "O187": 0.0}, "work_function_eV": 3.06, "d_band_centres_from_the_fermi_level_eV": {"Ta67": -0.31}, "dipole_e_Å": 0.41}, "the free molecule": {"bonded_neighbours_Å": {"O193": "H194 0.96, H195 0.96", "H194": "O193 0.96"}, "bader_charges_e": {"O193": -1.13, "H194": 0.57}, "homo_lumo_gap_eV": {"r²SCAN+rVV10": 7.22}}, "the bound molecule": {"bonded_neighbours_Å": {"Ta67": "O193 2.12, N51 2.16, N82 2.20, N94 2.20, N95 2.25, N83 2.25", "O187": "C186 1.42, Ta68 2.02", "O193": "H195 1.03, H194 1.03, Ta67 2.12", "H194": "O193 1.03"}, "bader_charges_e": {"Ta67": 2.04, "O187": -1.21, "O193": -1.28, "H194": 0.64, "sum over the atoms from the gas": 0.0}, "moments_muB": {"cell": 1.18, "Ta67": 0.0, "O187": 0.0, "O193": 0.0, "H194": 0.0}, "work_function_eV": 2.99, "dipole_e_Å": 0.44}}, "vibrations": {"method": "r²SCAN+rVV10, harmonic, with imaginary wavenumbers written as negative", "moving_atoms": "H3O3", "zero_point_energy_less_the_reactants_eV": 0.13, "wavenumbers_per_cm": [3069, 2597, 2466, 1641, 1293, 1237, 1207, 1160, 878, 832, 810, 509, 440, 423, 381, 346, 309, 281]}, "positions_Å": "N51 4.67 11.07 8.03; Ta67 4.58 10.81 10.17; Ta68 4.72 14.03 10.33; N82 6.18 9.32 10.32; N83 6.21 12.36 10.28; N94 3.04 9.25 10.42; N95 3.11 12.51 10.27; C186 3.97 13.86 13.42; O187 4.83 13.65 12.31; O193 4.41 11.17 12.25; H194 4.70 12.16 12.32; H195 3.40 11.15 12.43"}, "notes_on_the_binding": ["In optB88-vdW the atoms' moments differ much from r²SCAN+rVV10's in the surface alone and the bound molecule.", "In rev-vdW-DF2 the atoms' moments differ much from r²SCAN+rVV10's in the surface alone and the bound molecule.", "In RPBE the atoms' moments differ much from r²SCAN+rVV10's in the bound molecule."], "reactions": [{"sort": "the group's replacement by the co-reactant", "equation": "C₂H₅O* + H₂O → EtOH + OH*", "outcome": "DFT joined no sound path from the reactants to the product. Nor did it find a saddle near the proposed top.", "doubts": ["Some of these results are doubtful; see the notes after them."], "reference": "Its energies count from another form of the surface, 0.08 eV above the prepared one in r²SCAN+rVV10.", "values": [{"quantity": "barrier, from the bound molecule to the constrained top", "eV": {"r²SCAN+rVV10": 0.38, "optB88-vdW": 0.41, "rev-vdW-DF2": 0.4, "RPBE": 0.38}, "agreement": "The slab's 3 methods with dispersion span 0.03 eV, or 8% of r²SCAN+rVV10's value."}, {"quantity": "energy of the constrained top, from the reactants apart", "eV": {"r²SCAN+rVV10": -0.66, "optB88-vdW": -0.46, "rev-vdW-DF2": -0.44, "RPBE": 0.4}, "agreement": "The slab's 3 methods with dispersion agree on the sign, and span 0.22 eV, or 33% of r²SCAN+rVV10's value. RPBE, without dispersion, has the opposite sign to r²SCAN+rVV10."}, {"quantity": "reaction energy with the by-product in the gas, from the reactants apart", "eV": {"r²SCAN+rVV10": -0.18, "optB88-vdW": -0.15, "rev-vdW-DF2": -0.24, "RPBE": -1.12}, "agreement": "The slab's 3 methods with dispersion agree on the sign, and span 0.09 eV, or 50% of r²SCAN+rVV10's value. RPBE, without dispersion, has the same sign as r²SCAN+rVV10."}], "notes": ["The path was built on another form of the surface, to which the potential relaxed it. In DFT that lies 0.08 eV above the prepared one, whose place it takes as the reference.", "In optB88-vdW the atoms' moments differ much from r²SCAN+rVV10's in the surface before the step, the adsorbed complex, the surface after the step and the constrained top.", "In rev-vdW-DF2 the atoms' moments differ much from r²SCAN+rVV10's in the surface before the step, the adsorbed complex, the surface after the step and the constrained top.", "In RPBE the atoms' moments differ much from r²SCAN+rVV10's in the adsorbed complex and the constrained top."], "states": [{"state": "the constrained top", "lengths_Å": {"H194–O179": 1.22, "O193–H194": 1.16, "O193–Ta66": 3.37, "O179–Ta66": 2.07}, "bonded_neighbours_Å": {"Ta66": "O179 2.07, N94 2.15, N93 2.16, N81 2.19, N50 2.24, N82 2.27", "O179": "H194 1.22, C178 1.42, Ta66 2.07", "O193": "H195 0.98, H194 1.16, Ta67 2.08", "H194": "O193 1.16, O179 1.22"}, "bader_charges_e": {"Ta66": 2.2, "O179": -1.21, "O193": -1.25, "H194": 0.63}, "moments_muB": {"cell": 2.43, "Ta66": 0.01, "O179": 0.0, "O193": 0.0, "H194": 0.0}, "work_function_eV": 2.99, "dipole_e_Å": 0.43}, {"state": "the surface after the step", "is": "a minimum", "lengths_Å": {"O193–Ta73": 1.92}, "bonded_neighbours_Å": {"Ta73": "O193 1.92, N89 2.11, N92 2.18, N85 2.20, N88 2.24, N57 2.32", "O193": "H195 0.98, Ta73 1.92"}, "bader_charges_e": {"Ta73": 2.42, "O193": -1.19}, "moments_muB": {"cell": -0.07, "Ta73": 0.0, "O193": 0.0}, "work_function_eV": 3.18, "dipole_e_Å": 0.3}], "positions_Å": {"the constrained top": "N50 4.62 7.56 8.07; Ta66 4.55 7.79 10.30; Ta67 4.56 10.80 10.21; Ta73 -1.49 4.67 10.44; N81 6.14 6.28 10.45; N82 6.21 9.33 10.25; N93 3.09 6.20 10.43; N94 2.99 9.26 10.45; C137 10.85 4.68 14.76; C138 10.19 4.25 13.46; O139 10.89 4.70 12.33; H140 10.95 5.76 14.81; H141 11.84 4.24 14.86; H142 10.24 4.34 15.60; H143 10.12 3.17 13.39; H144 9.18 4.66 13.43; C178 4.02 7.91 13.50; O179 4.80 8.14 12.33; O193 4.85 10.53 12.25; H194 4.85 9.37 12.34; H195 5.81 10.70 12.35", "the surface after the step": "N50 4.67 7.57 8.10; Ta66 4.68 7.76 10.39; Ta73 -1.52 4.66 10.46; N81 6.16 6.21 10.46; N82 6.25 9.33 10.41; N93 3.10 6.19 10.36; N94 3.09 9.30 10.32; C178 4.34 8.90 13.19; O179 4.65 7.87 12.30; O193 10.79 4.44 12.37; H195 10.70 3.51 12.65"}, "notes_on_the_results": {"doubts": ["Its top is no saddle, but a structure on the way that stands in for one, so it's rough.", "The single point of the surface before the step, whose energy is the one used, lies 0.05 eV below the run that made its structure, so the two are probably in different electronic states.", "The single point of the adsorbed complex has a force of 0.23 eV/Å, where the run that made its structure had 0.03. That run had no spin, and the single point has moments.", "The single point of the surface after the step has a force of 0.28 eV/Å, where the run that made its structure had 0.03. That run had no spin, and the single point has moments."]}}], "rates": {"about": "Rates are by transition-state theory, from each named method's energies on r²SCAN+rVV10's structures, with a value for each temperature. The spread is the range of the methods' logarithms. rev-vdW-DF2 and optB88-vdW are close kin, so their agreement shows little. Gases are ideal, with their translation, rigid rotation, symmetry number and spin. Calculated vibrations are r²SCAN+rVV10's harmonic ones, of the whole molecule and of the surface's light atoms that it engages. A small imaginary one counts as real, and any under 50 cm⁻¹ is raised to that. Estimated vibrations come from a rule of ours, which turns a gas's rigid motions into soft vibrations and is fitted to calculated ones, so their prefactors are only typical ones. On 919 calculated states, most of them outside that fit, it misses the free energy's thermal part by 12% on average (about 13-fold in a rate at 280 °C), and by far more with bulky ligands, so it's shifted to match a like calculated state where there is one. Every site is taken to cover 0.2 nm², to match the calculated one, to ignore its neighbours and to trap each molecule that strikes it while it's empty. Desorption follows from that by detailed balance. “At once” marks a constant over kT/h, about 10¹³ s⁻¹, where this theory fails and no spread is given. A reaction's rate is how fast an unreacted site is converted for good, if that were its only reaction. A layer's group that leaves as a molecule counts as lost only once it's in the gas. The rate includes the wait for a molecule, so it can't exceed the collisions, and methods that all reach that limit may still differ on the barrier. Tunnelling, other conformers and a weakly bound molecule's free gliding are left out, so the spread isn't the whole error. These are single steps on an ideal face, and not rates of growth. An estimate of a top's vibrations is raised by 0.13 eV at 500 K, which is the median excess of the calculated ones in like losses.", "celsius": [150, 250, 350, 450], "gas_pressure_Pa": 10, "log10_collisions_with_a_site_per_second": [4.8, 4.7, 4.7, 4.7], "the_whole_molecule": {"vibrations": "calculated", "entropy_of_adsorption_J_per_mol_K_at_250_C_and_1_bar": -175, "desorption": {"log10_prefactor_per_second_at_250_C": 17.7, "arrhenius_activation_energy_eV_at_250_C": {"r²SCAN+rVV10": 0.97, "rev-vdW-DF2": 0.76, "optB88-vdW": 0.8}, "log10_rate_constant_per_second": {"r²SCAN+rVV10": [6.1, 8.3, 9.8, 10.9], "rev-vdW-DF2": [8.6, 10.3, 11.5, 12.3], "optB88-vdW": [8.1, 10.0, 11.2, 12.1], "spread": [2.5, 2.0, 1.7, 1.4]}}, "log10_share_of_sites_taken_if_it_did_not_react": {"r²SCAN+rVV10": [-1.4, -3.6, -5.1, -6.2], "rev-vdW-DF2": [-3.8, -5.6, -6.8, -7.7], "optB88-vdW": [-3.3, -5.2, -6.5, -7.4], "spread": [2.4, 2.0, 1.7, 1.5]}}, "reactions": [{"equation": "C₂H₅O* + H₂O → EtOH + OH*", "note": "A constrained structure stands in for its transition state, so its rate is rough.", "vibrations": "calculated and estimated", "over_its_transition_state_from_the_bound_molecule": {"log10_prefactor_per_second_at_250_C": 15.1, "arrhenius_activation_energy_eV_at_250_C": {"r²SCAN+rVV10": 0.42, "rev-vdW-DF2": 0.43, "optB88-vdW": 0.45}, "log10_rate_constant_per_second": {"r²SCAN+rVV10": [10.1, 11.1, 11.7, 12.2], "rev-vdW-DF2": [10.0, 11.0, 11.6, 12.2], "optB88-vdW": [9.8, 10.8, 11.5, 12.0], "spread": [0.3, 0.3, 0.2, 0.2]}}, "log10_chance_that_a_colliding_molecule_reacts_before_it_leaves": {"r²SCAN+rVV10": [0.0, 0.0, 0.0, 0.0], "rev-vdW-DF2": [0.0, -0.1, -0.2, -0.4], "optB88-vdW": [0.0, -0.1, -0.2, -0.3], "spread": [0.0, 0.1, 0.2, 0.4]}, "log10_rate_per_site_per_second": {"r²SCAN+rVV10": [4.8, 4.7, 4.7, 4.6], "rev-vdW-DF2": [4.8, 4.6, 4.5, 4.3], "optB88-vdW": [4.8, 4.7, 4.5, 4.4], "spread": [0.0, 0.1, 0.2, 0.3]}}]}, "notes_on_the_results": {"doubts": ["The layer is crowded, in that its weakest molecule gains 0.7 eV less than a lone one in r²SCAN+rVV10. Any one molecule's loss can relieve that, so a fast loss may only thin the layer.", "The single point of the surface alone, whose energy is the one used, lies 0.05 eV below the run that made its structure, so the two are probably in different electronic states.", "The single point of the bound molecule has a force of 0.23 eV/Å, where the run that made its structure had 0.03. That run had no spin, and the single point has moments."]}, "run_times": ["r²SCAN+rVV10 relaxation, with the learned potential PET-MAD choosing the steps, 6 runs (186 to 195 atoms): 1,161 to 2,752 s each on 16 vCPUs (AMD EPYC, Intel Xeon).", "r²SCAN+rVV10 single point, with a search for lower electronic states, 7 runs (186 to 195 atoms): 2,472 to 8,694 s each on 32 vCPUs (AMD EPYC, Intel Xeon).", "r²SCAN+rVV10 relaxation of a molecule in the DFT code, with the learned potential PET-MAD choosing the steps, 2 runs (3 to 9 atoms): 14 to 20 s each on 8 vCPUs (AMD EPYC).", "r²SCAN+rVV10 single point of a molecule in the DFT code, with a search for lower electronic states, 2 runs (3 to 9 atoms): 15 to 42 s each on 8 vCPUs (AMD EPYC).", "search for the step's paths with the learned potential PET-MAD and D3(BJ) (195 atoms): 7,177 s on 32 vCPUs (AMD EPYC).", "a run of the DFT code that needed more memory (195 atoms): 50,160 s on 16 vCPUs (AMD EPYC).", "r²SCAN+rVV10 search for saddles and their ends in the DFT code, with the learned potential PET-MAD choosing the steps (195 atoms): 17,471 s on 32 vCPUs (AMD EPYC).", "search for the lowest product with the learned potential PET-MAD and D3(BJ) (195 atoms): 869 s on 32 vCPUs (AMD EPYC).", "r²SCAN+rVV10 search near a path's top in the DFT code, with the learned potential PET-MAD choosing the steps (195 atoms): 4,446 s on 16 vCPUs (AMD EPYC).", "rev-vdW-DF2 single point, with a search for lower electronic states, 4 runs (186 to 195 atoms): 586 to 998 s each on 32 vCPUs (AMD EPYC, Intel Xeon).", "optB88-vdW single point, with a search for lower electronic states, 4 runs (186 to 195 atoms): 794 to 937 s each on 32 vCPUs (Intel Xeon).", "RPBE single point, with a search for lower electronic states, 4 runs (186 to 195 atoms): 1,579 to 2,085 s each on 32 vCPUs (AMD EPYC).", "anneals by molecular dynamics, and relaxations with a learned potential, and not DFT (186 atoms): 58 s on one shared H100.", "rev-vdW-DF2 single point of a molecule in the DFT code, with a search for lower electronic states, 2 runs (3 to 9 atoms): 9 to 32 s each on 8 vCPUs (AMD EPYC, Intel Xeon).", "optB88-vdW single point of a molecule in the DFT code, with a search for lower electronic states, 2 runs (3 to 9 atoms): 16 to 30 s each on 8 vCPUs (AMD EPYC, Intel Xeon).", "RPBE single point of a molecule in the DFT code, with a search for lower electronic states, 2 runs (3 to 9 atoms): 6 to 17 s each on 8 vCPUs (AMD EPYC, Intel Xeon).", "r²SCAN+rVV10 force constants by finite differences in the DFT code, 4 runs (186 to 195 atoms): 2,137 to 6,083 s each on 16 vCPUs (AMD EPYC).", "r²SCAN+rVV10 force constants by finite differences in the DFT code, 2 runs (3 to 9 atoms): 57 to 307 s each on 8 vCPUs (AMD EPYC, Intel Xeon)."]}